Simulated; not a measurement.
{"formula": "Rb4ThMo4O16", "space_group": "C2/c", "property": "point defect", "of": {"defect": "O vacancy", "site": ["O", "8f", 0.1834, 0.2852, 0.0804]}, "method": {"name": "r²SCAN supercell at one k-point, searched from several starting structures in PBEsol, corrected for its size, and set against HSE06's band edges", "program": "VASP 6.6.1, with our DFT code for the band edges and the permittivity, our DFT code for the search for higher spins, and pydefect 0.10.1 for the correction", "known_error": "Seven anion vacancies' levels were 0.6 eV from measured ones on average; formation energies were 0.5 eV off for Schottky and Frenkel pairs, nearly all in halides, and a like calculation of neutral oxygen vacancies was 0.8 eV off."}, "notes": ["The remaining notes are on the crystal's structure and ground state.", "In a wide-gap oxide of Ti, V, Nb, Ta, Mo or W, the gap in r²SCAN is typically 0 to 15% below the measured edge of absorption, by our tests."], "caution": "Some of these results are doubtful; see the notes after them.", "values": {"host_band_gap_eV": 5.15, "stable_charges": [2, 1, 0], "further_charges_may_be_stable": true, "transition_levels": [{"charges": "+2/+1", "above_valence_band_eV": 3.1, "below_conduction_band_eV": 2.04}, {"charges": "+1/0", "above_valence_band_eV": 4.02, "below_conduction_band_eV": 1.13}], "formation_energy_with_fermi_level_at_valence_band_top_eV": {"+2": -4.54, "+1": -1.43, "0": 2.58}, "formation_energy_with_fermi_level_in_mid_gap_eV": 0.61, "growth_for_these_energies": {"favours_the_defect": "most", "chemical_potentials_from_elements_at_0_K_eV": {"O": -2.5}, "in_equilibrium_with": ["solid Rb₈ThMo₆O₂₄ from the Materials Project", "solid MoO₂ from the Materials Project", "solid ThO₂ from the Materials Project"]}, "opposite_growth": {"chemical_potentials_from_elements_at_0_K_eV": {"O": -1.1}, "in_equilibrium_with": ["O₂ gas at 1000 K and 1 bar"], "adds_to_formation_energy_eV": 1.4}, "unpaired_electrons": {"+2": 0, "+1": 1, "0": null}, "capture_of_a_carrier": {"charge_before": 1, "captures": "hole", "zero_phonon_line_eV": 3.11, "relaxation_energy_eV": 1.84, "mean_phonon_energy_meV": 51, "huang_rhys_factor": null, "classical_barrier_to_nonradiative_capture_eV": 0.22, "emission_peak_if_radiative_eV": 1.27, "emission_width_at_300_K_eV": 0.83}}, "structure": {"cell": {"a": 26.921, "b": 6.39, "c": 11.408, "beta": 114.05}, "sites": [["Rb", "8f", 0.1106, 0.2483, 0.2058], ["Rb", "8f", 0.2253, 0.2523, 0.6494], ["Th", "4e", 0, 0.7475, 0.25], ["Mo", "8f", 0.0509, 0.2453, 0.474], ["Mo", "8f", 0.1637, 0.2176, 0.9182], ["O", "8f", 0.0027, 0.0535, 0.381], ["O", "8f", 0.0318, 0.362, 0.5919], ["O", "8f", 0.0554, 0.4408, 0.3678], ["O", "8f", 0.0911, 0.1583, 0.8393], ["O", "8f", 0.114, 0.1328, 0.5546], ["O", "8f", 0.1806, 0.4221, 0.8389], ["O", "8f", 0.1834, 0.2852, 0.0804], ["O", "8f", 0.1976, 0.01, 0.4051]], "relaxed_in": "r²SCAN", "starting_structure": "a measured one from the Crystallography Open Database"}, "ground_state": {"method": "r²SCAN", "program": "our DFT code", "energy_above_hull_meV_per_atom": 0, "magnetic_order": "none"}, "notes_on_the_results": {"notes": ["Charges from +2 to 0 were calculated, in a supercell of 100 atoms whose images lie 12.8 Å apart. There, at one mean-value k-point, away from Γ, VASP relaxed eight defect structures with PBEsol, and then, with r²SCAN, the best at each charge that the defect held. A relaxation stops, often at its first step in the second functional, once it is predicted to gain under 4 meV more in the first or 8 meV in the second, and that gain is counted. One that runs out of steps may have up to 50 meV left. The size correction (after Kumagai and Oba) uses a static permittivity of 7.3 to 10.3 by axis. Of three sites it is on the one that is lowest at a charge of +2, by 0.32 and 0.36 eV in PBEsol. Its other charges were started only there, and on another site its levels may differ. Of the eight sites that O has, only three were calculated.", "Aligned by the mean electrostatic potential, HSE06's valence-band top lies 0.71 eV below r²SCAN's, and its conduction-band bottom 0.37 eV above r²SCAN's, whose gap is 4.06 eV with the supercell's settings. These values leave out spin–orbit coupling, which hardly changes the ground state's gap. Unless it is said below, a deep level stays put while those edges move, so its depth changes by that edge's shift.", "At a charge of +2, one O atom nearby moves 2.7 Å, into the empty site (so that the vacancy is then on that atom's site), and then has 1 Mo at 1.72 Å. At a charge of +1, with one unpaired electron and 82% of the atoms' spin on one Mo, one O atom nearby moves 2.9 Å, into the empty site (so that the vacancy is then on that atom's site), and then has 1 Mo at 1.74 Å. At a charge of 0, with two unpaired electrons and 87% of the atoms' spin on two Mo, one O atom nearby moves 2.9 Å, into the empty site (so that the vacancy is then on that atom's site), and then has 1 Mo at 1.75 Å.", "Where a closed shell's last filled and first empty orbitals lay close in energy and were at least partly localised, our DFT code relaxed it in r²SCAN both without spin and as a triplet. For the charge of 0, where they lay 0.61 eV apart, the triplet was then relaxed in VASP too, and there it lies 0.12 eV lower than the closed shell, and so takes its place. So the spin at 0 is unsure in r²SCAN. No state with opposed spins and no net moment was sought.", "At a charge of +1 the defect can capture a hole from the valence-band top, which frees 3.11 eV. The atoms then move, by 7.6 amu^½ Å in mass-weighted distance, and give 1.84 eV to phonons, so the emission peaks at 1.27 eV. Of that relaxation, 0.36 eV is the correction for the cell's size, mostly for the ions' polarisation beyond it. The motion and its forces are only those within the cell. By the forces that set off that motion, the phonons' mean energy is 51 meV, and so the Huang–Rhys factor is 36. That makes the band 0.72 eV wide at half its height in the cold, and 0.83 eV at 300 K. The two states' parabolas cross 0.22 eV up, which is the classical barrier to capture without light. Any error in HSE06's gap passes into these energies. Stiff modes rule the phonons' mean energy, and far softer ones the atoms' motion, so that Huang–Rhys factor can't be trusted. The hole is taken from its band's edge, though by this method it first traps itself in this crystal, by 0.89 eV, which would lower the zero-phonon line by as much. In our tests in GaN, this method's emission peaks were 0.15 to 0.9 eV too low.", "No run was made at a negative charge, since the search stops where PBEsol shows no level of the defect's own for more electrons, so such a state isn't ruled out.", "O₂ is taken as no richer than at 1000 K and 1 bar, and all else is at 0 K. With the Fermi level less than 2.27 eV above the valence-band top its energy is below zero, so it would form until it had pushed the Fermi level back.", "Each charge's spin was chosen at a k-point that splits degenerate levels, and in PBEsol unless another came close there or a triplet was run as above, so a higher one may be the true one. At a charge of +2, +1 and 0 the vacancy has moved from the site that is named to a neighbouring one, which may be of another kind. Only the nearest neighbours are listed, so longer bonds may be left out. In such a compound of Mo, HSE06's gap may be too wide as well as too narrow, and the levels' depths err with it. The edges' error also passes into the formation energies of charged states, and of those with a shallow or localised carrier."]}, "run_times": {"this_property": ["Our DFT code, r²SCAN single point (50 atoms, 15 k-points): 12 s on 16 vCPUs (AMD EPYC).", "Our DFT code, HSE06 single point with band energies (50 atoms, 9 k-points, bands at 4 k-points): 6.1 min on 32 vCPUs (AMD EPYC).", "Our DFT code, r²SCAN single point with band energies (50 atoms, 36 k-points, bands at 4 k-points): 22 s on 16 vCPUs (AMD EPYC).", "Our DFT code, r²SCAN DFPT Γ-point phonons, permittivity and Born charges with their ground state (50 atoms, 15 k-points, further k-points of its own for the field's response): 4.4 min on 16 vCPUs (AMD EPYC).", "pydefect, finite-size charge corrections, 10 runs: 2 to 3 s each on 4 vCPUs, summing to 24 s.", "Our DFT code, r²SCAN relaxation of a supercell's atoms, to compare its spins (99 atoms, 1 k-point, 2 steps): 2.2 min on 4 vCPUs (Intel Xeon).", "Our DFT code, r²SCAN relaxation of a supercell's atoms, to compare its spins (99 atoms, 1 k-point, spin-polarised, 7 steps): 4.0 min on 16 vCPUs (Intel Xeon).", "Its runs, timed or not, include those on the perfect crystal, and any on an element, but not those behind its hull of competing phases."]}}